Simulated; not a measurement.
{"formula": "C14H14Cl2Zr", "space_group": "C2/c", "property": "relaxed structure and formation energy", "method": {"name": "r²SCAN+rVV10", "program": "dft", "known_error": "On molecular and organic crystals with hydrogen in our tests, none with a Hubbard U, it put 14 formation energies 0.1 eV per atom below their measured enthalpies, and made volumes 5% too small, on average. Its competing phases and elements may have used any of our builds. Put on one zero, their energies agreed within 0.13 meV per atom in nine of ten, but about one magnetic run in fifty ended in another state."}, "notes": ["The hull is built from a list of measured and predicted phases of these elements, in the same method. Most of those were relaxed by a learned potential and then loosely by DFT, which in a few left the potential's cell as it was.", "In our tests the cohesive energies of 22 transition metals missed by 0.4 eV per atom on average, and a compound carries its elements' errors in proportion.", "The formation energy leaves out zero-point energy, which matters with so much hydrogen.", "The cohesive energy is relative to free atoms, and not to free molecules.", "An organic compound can lie far above the hull and still keep, since its bonds change only over high barriers.", "The groups are judged by their atoms' distances, and leave out bonds to metals.", "A label such as C1 counts that element's sites, in the structure's order.", "Our list of phases has no other structure of this formula, so none was compared.", "In a crystal of molecules, the gap in r²SCAN+rVV10 was typically 35 to 45% narrower than by G₀W₀ in our tests."], "structure": {"cell": {"a": 14.402, "b": 6.576, "c": 14.064, "beta": 103.25}, "sites": [["Zr", "4e", 0, 0.2176, 0.25], ["C", "8f", 0.039, 0.4626, 0.3879], ["C", "8f", 0.0674, 0.272, 0.4311], ["C", "8f", 0.1004, 0.4888, 0.8252], ["C", "8f", 0.1452, 0.1989, 0.3947], ["C", "8f", 0.1645, 0.3485, 0.3281], ["C", "8f", 0.194, 0.0069, 0.4205], ["C", "8f", 0.2244, 0.4554, 0.1028], ["H", "8f", 0.0181, 0.4428, 0.599], ["H", "8f", 0.0354, 0.1917, 0.4824], ["H", "8f", 0.0978, 0.3511, 0.7827], ["H", "8f", 0.1594, 0.099, 0.9608], ["H", "8f", 0.1885, 0.4397, 0.6419], ["H", "8f", 0.1916, 0.3083, 0.0842], ["H", "8f", 0.219, 0.3384, 0.2869], ["Cl", "8f", 0.0901, 0.0267, 0.6743]], "relaxed_in": "r²SCAN+rVV10", "before_relaxation": {"source": "a measured one from the Crystallography Open Database", "space_group": "C2/c", "cell": {"a": 14.576, "b": 6.675, "c": 14.255, "beta": 102.03}, "sites": [["Zr", "4e", 0, 0.2198, 0.25], ["C", "8f", 0.0357, 0.4644, 0.3832], ["C", "8f", 0.0614, 0.2781, 0.4271], ["C", "8f", 0.0984, 0.4935, 0.8229], ["C", "8f", 0.1384, 0.2019, 0.3932], ["C", "8f", 0.1608, 0.346, 0.3278], ["C", "8f", 0.186, 0.0128, 0.4222], ["C", "8f", 0.2333, 0.4585, 0.0968], ["H", "8f", 0.0143, 0.4542, 0.6076], ["H", "8f", 0.0318, 0.2149, 0.4718], ["H", "8f", 0.0984, 0.3771, 0.7858], ["H", "8f", 0.1565, 0.0773, 0.9571], ["H", "8f", 0.2016, 0.4555, 0.6315], ["H", "8f", 0.2071, 0.3337, 0.0755], ["H", "8f", 0.2092, 0.3351, 0.2937], ["Cl", "8f", 0.0908, 0.0214, 0.677]]}}, "values": {"formation_energy_eV_per_atom": -0.206, "energy_above_hull_meV_per_atom": 157, "cohesive_energy_eV_per_atom": 5.02, "band_gap_eV": 2.56, "gap_is_direct": false, "least_direct_gap_eV": 2.59, "density_g_per_cm3": 1.76, "volume_Å3_per_atom": 10.46, "magnetic_order": "none", "covalent_groups_of_non_metals_per_formula_unit": {"C7H7": 2}, "dimensions_of_bonding": 0, "is_polar": false, "nearest_neighbours_Å": {"C–H": 1.08, "C–C": 1.33, "Zr–Cl": 2.46}, "neighbours": {"Zr": "2 Cl at 2.46 Å and 10 C at 2.48 to 2.56 Å", "C1, C2, C3 and C5": "1 H at 1.08 Å, 2 C at 1.41 to 1.43 Å (C–C–C 108 to 109°) and 1 Zr at 2.48 to 2.53 Å", "C4": "3 C (1 at 1.42, 1 at 1.43 and 1 at 1.45 Å) and 1 Zr at 2.56 Å", "C6": "1 H at 1.09 Å and 2 C at 1.33 and 1.45 Å (C–C–C 124°)", "C7": "2 H at 1.08 and 1.09 Å (117° apart) and 1 C at 1.33 Å", "H1, H2, H3, H4, H5, H6 and H7": "1 C at 1.08 to 1.09 Å", "Cl": "1 Zr at 2.46 Å"}, "lowest_mixture_of_other_formulas": [{"formula": "CH4", "space_group": "I-43m", "share_of_atoms": 0.565, "formation_energy_eV_per_atom": -0.258, "structure_is_from": "the Materials Project"}, {"formula": "C", "share_of_atoms": 0.331}, {"formula": "Zr6CCl14", "space_group": "Cmce", "share_of_atoms": 0.085, "formation_energy_eV_per_atom": -2.137, "structure_is_from": "the Materials Project"}, {"formula": "Zr2CCl2", "space_group": "P-3m1", "share_of_atoms": 0.02, "formation_energy_eV_per_atom": -1.791, "structure_is_by_analogy": true}], "energy_above_that_mixture_meV_per_atom": 157}, "measured": ["Measured at 223 K: a = 14.576 Å, b = 6.675 Å, c = 14.255 Å and β = 102.03° (Greger et al., Organometallics, 2010; COD 4067413). The relaxed volume is 4.4% smaller. In the measured cell, the relaxed fractional coordinates put every atom but H within 0.18 Å of its measured place, and every H within 0.33 Å. A measured place of H is often rough, above all where it was found with X-rays, which hardly see H and put it too near the atom that it is bonded to."], "notes_on_the_results": {"notes": ["DFT reaches this structure both by itself and after a learned potential has taken the relaxation's first steps. No distortion of lower symmetry was looked for, except any that an order of spins or orbitals brings, so the crystal may be unstable against one.", "The strongest bonds, judged by their lengths, form separate ZrC₁₄H₁₄Cl₂ groups, and the shortest contact between those is H–H at 2.18 Å. Between atoms other than H it is C–C at 3.41 Å.", "The formation energy is relative to ω-Zr (lower in r²SCAN+rVV10 than its usual form), graphite, H₂ molecules and Cl₂ molecules.", "No moments survive from a start with parallel spins.", "The band gap is indirect, from Γ to a point near k = (0.12, 0.47, −0.04). The least direct gap lies at Γ. Here k is in the reciprocal axes of the conventional cell."]}, "run_times": {"relaxation_and_ground_state": ["The learned potential PET-MAD, first guess at the structure, which DFT may not use (62 atoms): 44 s on 4 vCPUs (AMD EPYC).", "r²SCAN+rVV10 single point, 2 runs (62 atoms, 15 k-points, spin-polarised): 13 s each on 16 vCPUs (AMD EPYC).", "r²SCAN+rVV10 relaxation, 4 runs (62 atoms): from 12 s (15 k-points, 6 steps) to 49 s (15 k-points, 16 steps) on 16 vCPUs, summing to 1.8 min.", "r²SCAN+rVV10 single point with band energies, 2 runs (62 atoms, 16 k-points): 12 s (bands at 41 k-points) and 26 s (bands at 52 k-points) on 16 vCPUs.", "Together these used 49 vCPU-minutes."]}}